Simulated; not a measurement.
{"formula": "CuRhSnS4", "space_group": "Imma", "property": "surface energy and band edges", "of": {"face": "(0 0 1)", "terminations": ["2 S, with 2 Sn at 0.14 Å beneath it as cut", "Cu, with Rh2S4 at 1.21 Å beneath it as cut"]}, "method": {"name": "r²SCAN on a slab, with HSE06 for the band edges that are marked so", "program": "dft", "known_error": "In our tests on ten faces, ionisation energies were on average 0.4 eV off in HSE06 and 0.8 in r²SCAN, and up to 1.1 and 1.7 too low (MgO), and seven faces' affinities 0.3 and 0.4 eV off on average, and up to 0.9 and 1.2; the surface energy is untested."}, "notes": ["The band edges are the crystal's own, and leave out the face's states in the gap, which either side may hold.", "The cut breaks 3.9 Cu–S (2.30 Å), 3.9 Rh–S (2.39 Å) and 3.9 Sn–S (2.53 Å) bonds per nm², for the two new faces together.", "The slab's two sides differ, so its energy and stress are their means, and any pair of numbers is in the order of the terminations.", "The slab is bare and stoichiometric. A learned potential (PET-OMat) chose its cut and starting positions, from which r²SCAN relaxed it, with its middle held. A reconstruction may have been missed.", "The values leave out spin–orbit coupling.", "The remaining notes are on the crystal's structure and ground state.", "r²SCAN puts Cu's and Ag's filled d levels too high, so such a compound's gap is typically 0.6 to 1.1 eV too narrow, and can close."], "caution": "Some of these results are doubtful; see the notes after them.", "structure": {"cell": {"a": 7.175, "b": 7.209, "c": 10.108}, "sites": [["Cu", "4e", 0, 0.25, 0.6304], ["Rh", "4c", 0.25, 0.25, 0.25], ["Sn", "4a", 0, 0, 0], ["S", "8h", 0, 0.0265, 0.2498], ["S", "8i", 0.2487, 0.25, 0.4864]], "relaxed_in": "r²SCAN", "starting_structure": "a calculated one from the Alexandria database", "slab": {"atoms": 56, "thickness_A": 20.2, "surface_cell": {"a": 7.18, "b": 7.21, "gamma": 90.0}}}, "values": {"mean_surface_energy_J_per_m2": 0.77, "ionisation_energy_eV": [5.41, 5.45], "electron_affinity_eV": [4.56, 4.61], "ionisation_energy_hse06_eV": [5.91, 6.02], "electron_affinity_hse06_eV": [4.35, 4.46], "filled_surface_states_above_valence_top_eV": 0.39, "mean_tensile_surface_stress_averaged_over_directions_N_per_m": 0.5, "outer_atoms_move_out_from_slab_middle_A": [{"S": 0.13}, {"Cu": -0.85}]}, "ground_state": {"method": "r²SCAN", "program": "dft", "energy_above_hull_meV_per_atom": 0, "magnetic_order": "none"}, "notes_on_the_results": {"notes": ["The band edges in HSE06 rest on its gap for the crystal, of 1.56 eV. In our tests on eight semiconductors of Ru or Ir, HSE06's gaps were 0.3 eV wider than measured on average, and r²SCAN's were the nearer in six.", "Another cut of this face, which the learned potential puts about as low or lower, wasn't calculated to the end or failed a check."]}, "run_times": {"this_property": ["The learned potential PET-OMat, first guess at the structure, which DFT may not use (14 atoms): 14 s on 4 vCPUs (AMD EPYC).", "The learned potential PET-OMat, screening and relaxations of candidate slabs, 3 runs (at most 128 atoms): from 86 s (1 face) to 7.5 min (12 faces) on 16 vCPUs, summing to 10 min.", "r²SCAN single point, 24 runs: from 13 s (28 atoms, 56 k-points) to 3.5 min (112 atoms, 32 k-points, cell with vacuum) on 16 vCPUs, summing to 29 min.", "r²SCAN single point, 5 runs: from 15 s (14 atoms, 96 k-points) to 47 s (42 atoms, 9 k-points, cell with vacuum) on 4 vCPUs (AMD EPYC), summing to 2.5 min.", "r²SCAN relaxation in a fixed cell, 10 runs (cell with vacuum): from 24 s (28 atoms, 16 k-points, 6 steps) to 3.1 min (112 atoms, 8 k-points, 7 steps) on 16 vCPUs (AMD EPYC), summing to 13 min.", "HSE06 single point with band energies (14 atoms, 4×4×4 k-mesh, bands at 5 k-points): 49 s on 16 vCPUs (AMD EPYC).", "r²SCAN single point with band energies (14 atoms, 4×4×4 k-mesh, bands at 1 k-point): 10 s on 4 vCPUs (AMD EPYC).", "r²SCAN single point with band energies, 2 runs (cell with vacuum): 64 s (56 atoms, 16 k-points, bands at 16 k-points) and 4.3 min (112 atoms, 8 k-points, bands at 17 k-points) on 16 vCPUs (AMD EPYC).", "HSE06 single point, 4 runs (cell with vacuum): from 77 s (28 atoms, 9 k-points) to 12 min (84 atoms, 6 k-points) on 16 vCPUs, summing to 20 min.", "Together these used 21 vCPU-hours.", "These runs were for 6 cuts of its faces together."]}}